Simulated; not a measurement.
{"material": "amorphous SiO₂/largely crystalline HfO₂ with an oxide layer of 75% Sn and 25% Tc", "family": "dipole layers between amorphous silica and largely crystalline hafnia", "design": {"dopant": "Tc", "codopant": "Sn", "share": 75}, "added_cations_1e14_per_cm2": {"Sn": 5.44, "Tc": 1.81}, "method": "Learned potentials made this structure. NEP89 quenched the two films, and PET-MAD relaxed them, and then, with every mass set to 25 u, melted the middle of the stack at 5000 K, held it at 3200 K for 4.5 ps, cooled it to 1400 K in 9 ps and then to 100 K, and relaxed it. r²SCAN at 500 eV (PAW, Γ point, dipole correction) then relaxed it for up to 12 steps, towards 0.12 eV/Å. Atoms tagged 0 stayed where the potentials put them, and those tagged 2 moved as one body. The undoped stacks' and crystalline oxides' values were calculated beforehand in the DFT code, with the same PAW files. A threshold shift is the vacuum step of a blank, which is the same stack with a layer of HfO₂, less this stack's. In trials with Tc alone, no chain of bonds joined the silica to the hafnia in 8 of 11 cells. The shift of such a cell is that of two separate faces with the oxide between them, and not of a bonded gate stack.", "check_against_measurements": "This method missed its check: for six elements, differences between mean shifts were 0.32 V off, where 0.25 was allowed and predicting no change gives 0.44. That supports a large change's direction, and not its size. The other quantities are unchecked. No measured shift was compared for Sn. No measured shift was compared for Tc.", "limits": "There is no silicon channel, gate metal or fixed charge, and the layer was put at the interface by hand. The potentials have no explicit long-range electrostatics. PET-MAD's energies favour large dipoles more than r²SCAN's do, so it probably exaggerates differences between layers. The slab's free faces can set its gap. The melt's height is fixed by an assumed volume for each oxide, which the added thickness mostly repeats.", "note": "This is one small glass. Its step scatters from glass to glass by 0.6 to 1.2 V, depending on the layer, so only the mean of many is a prediction. A state's shares are as the DFT code divides it among the atoms, and another division would give other shares.", "zero_of_the_shifts": "The blank only adds HfO₂ to HfO₂, which should shift nothing, yet its vacuum step lies 0.26 ± 0.05 V from that of the stack with no layer, for an unknown cause. So the zero of these shifts is unsure by about that much, and those from the blank were mostly more negative than the measured ones.", "threshold_shift_of_all_cells_V": {"mean": 0.016, "standard_error": 0.079, "cells": 110, "mean_from_the_stack_with_no_layer": 0.303}, "r2SCAN": {"vacuum_step_hafnia_less_silica_eV": -0.667, "slab_gap_eV": 0.609, "highest_filled_state_shares": {"O": 0.96, "Si": 0.0, "Hf": 0.04, "Sn": 0.0, "Tc": 0.0}, "lowest_empty_state_shares": {"O": 0.49, "Si": 0.0, "Hf": 0.03, "Sn": 0.0, "Tc": 0.48}, "threshold_shift_V": -0.877, "largest_force_left_eV_per_angstrom": 0.679, "dopants": {"Sn": {"effective_coordination_number": 4.66, "oxygen_bond_angstrom": 2.012, "share_of_its_oxygens_on_Si": 0.45, "share_of_its_oxygens_on_Hf": 0.45}, "Tc": {"effective_coordination_number": 4.05, "oxygen_bond_angstrom": 1.735, "share_of_its_oxygens_on_Si": 0.0, "share_of_its_oxygens_on_Hf": 0.75}}, "Si_O_Si_bridges": 43, "oxygens_on_one_Si": 10, "O_O_bonds": 0}, "structure_from_the_learned_potentials": {"cell_angstrom": [10.5, 10.5, 30.0], "elements": "O Si Si Si O O O Si O O O O O O O Si O O Si Si O O Si O O Si O O Si O Si O Si O Si O O O Si O O O O O Si Si O O O Si O O O O Si O O Si O O O O O Si O Si O Si Si Si O O O O O Hf O Hf O O Hf Hf Hf Hf Hf O O O Hf O O O O Hf O Hf O O O O O O O O O O O O O Hf O Hf Hf O Hf Hf O O O O Hf Hf O O O Hf O O Hf O Hf Hf Hf O O O Hf O O O O Hf O O O O O O O O O O O Sn O Tc O Sn O Tc O O O Sn O O O Sn Sn O Sn", "tags": "111010100110101011000100100011101000011111101111011010101000010100111010111121111111212121222221221212221222122122211111211122211122221122122121111111111111111111111111111", "positions_angstrom": [[0.394, 3.837, 17.954], [5.636, 9.6, 9.894], [1.043, 8.013, 12.368], [6.634, 8.382, 7.408], [8.879, 8.133, 15.541], [3.826, 2.789, 8.723], [6.022, 10.175, 11.332], [9.465, 2.589, 8.176], [0.504, 2.255, 7.712], [8.22, 9.085, 11.977], [0.674, 8.305, 10.771], [0.215, 10.23, 7.669], [4.95, 0.46, 9.274], [9.564, 5.928, 5.988], [8.055, 1.342, 11.934], [0.152, 10.073, 6.034], [7.837, 6.772, 13.369], [7.883, 3.993, 11.016], [8.408, 1.641, 5.739], [4.251, 2.934, 7.183], [5.741, 6.997, 7.41], [1.932, 4.025, 11.481], [5.97, 5.375, 7.331], [7.142, 5.053, 6.267], [5.992, 5.784, 11.142], [5.689, 0.572, 6.001], [8.088, 7.968, 6.865], [10.138, 7.206, 8.299], [1.06, 3.063, 12.437], [3.766, 8.421, 15.63], [6.473, 4.417, 10.35], [8.391, 1.663, 7.374], [4.609, 1.961, 9.864], [6.766, 9.087, 8.85], [2.854, 0.858, 6.047], [1.548, 0.157, 5.375], [4.211, 0.313, 5.331], [1.416, 0.723, 9.888], [10.396, 7.105, 9.898], [4.782, 7.679, 12.74], [5.704, 2.981, 10.463], [1.474, 1.421, 12.366], [6.494, 6.882, 15.544], [4.683, 4.481, 6.884], [8.692, 7.575, 12.238], [2.39, 0.696, 11.186], [3.549, 6.003, 10.709], [9.31, 2.252, 9.747], [3.076, 2.492, 6.122], [8.75, 2.633, 11.239], [0.916, 5.85, 10.043], [6.43, 4.784, 8.767], [9.013, 6.89, 10.781], [9.149, 4.119, 7.779], [4.805, 6.907, 11.2], [2.651, 0.53, 7.657], [3.118, 9.838, 11.643], [9.586, 7.378, 6.765], [9.504, 0.503, 5.34], [8.792, 3.213, 5.34], [6.974, 1.133, 5.15], [3.592, 1.77, 11.09], [6.045, 9.573, 6.495], [8.026, 6.81, 15.017], [5.433, 1.809, 7.038], [8.686, 4.574, 6.285], [10.096, 7.655, 13.08], [7.929, 10.462, 12.86], [2.061, 5.598, 11.163], [1.196, 0.878, 8.291], [9.998, 3.152, 12.144], [10.424, 8.464, 5.868], [8.339, 1.178, 21.152], [1.965, 0.253, 18.001], [1.701, 0.052, 20.858], [0.586, 3.882, 19.961], [10.121, 1.313, 23.034], [2.966, 9.025, 20.725], [4.668, 7.59, 20.901], [6.318, 1.94, 19.071], [3.164, 1.693, 20.574], [5.31, 3.538, 18.347], [10.115, 7.09, 20.353], [6.613, 7.067, 20.122], [6.621, 5.092, 24.423], [9.661, 0.062, 17.162], [4.873, 9.044, 24.788], [4.331, 10.484, 20.472], [4.873, 7.676, 23.317], [3.881, 5.312, 17.721], [3.117, 3.842, 22.837], [6.621, 6.56, 23.028], [10.125, 3.841, 22.84], [10.121, 5.091, 24.426], [3.119, 1.312, 23.032], [10.16, 0.39, 20.711], [4.868, 3.795, 24.788], [1.374, 9.041, 24.789], [6.582, 9.565, 19.688], [10.12, 6.56, 23.033], [9.845, 9.205, 19.644], [1.373, 3.794, 24.8], [1.37, 0.984, 24.85], [8.371, 0.987, 24.848], [4.025, 0.779, 14.117], [8.368, 6.239, 24.847], [6.628, 3.84, 22.84], [4.872, 0.985, 24.842], [7.262, 3.962, 17.391], [4.872, 2.426, 23.316], [6.629, 9.089, 22.834], [0.516, 1.558, 17.328], [1.37, 7.676, 23.314], [1.37, 6.237, 24.847], [8.372, 7.678, 23.315], [9.309, 8.695, 17.653], [7.33, 3.575, 14.509], [9.205, 0.102, 13.869], [2.036, 5.244, 19.992], [1.364, 7.723, 21.18], [10.121, 10.338, 24.42], [2.496, 9.108, 17.102], [1.465, 9.124, 13.449], [9.542, 2.68, 16.082], [3.123, 6.561, 23.032], [6.624, 10.341, 24.419], [10.123, 9.09, 22.833], [4.788, 3.221, 16.512], [6.368, 0.956, 20.705], [9.714, 5.164, 20.365], [1.37, 2.428, 23.324], [8.373, 2.43, 23.321], [3.12, 10.337, 24.419], [8.376, 3.795, 24.798], [4.655, 10.132, 17.61], [0.703, 8.468, 16.484], [3.12, 5.09, 24.424], [6.625, 1.312, 23.029], [1.652, 5.648, 15.964], [4.873, 6.238, 24.85], [8.375, 9.044, 24.79], [3.634, 6.179, 19.422], [3.12, 9.089, 22.832], [5.301, 7.608, 18.211], [1.161, 0.332, 15.501], [4.948, 2.304, 21.288], [6.583, 10.218, 13.772], [4.008, 5.206, 14.513], [3.509, 2.852, 19.075], [7.773, 7.593, 18.588], [2.157, 2.554, 16.293], [5.61, 5.351, 19.697], [8.892, 5.579, 15.686], [4.705, 6.973, 14.722], [4.865, 8.166, 10.183], [7.794, 2.979, 16.015], [10.442, 1.761, 19.309], [3.151, 4.324, 16.101], [1.841, 6.604, 12.43], [6.01, 9.188, 18.04], [10.309, 6.892, 18.299], [8.287, 7.392, 21.194], [1.421, 2.551, 21.242], [10.43, 9.374, 14.773], [2.815, 8.057, 18.834], [7.215, 9.504, 16.896], [1.549, 3.318, 13.943], [2.321, 1.567, 14.53], [10.477, 5.453, 16.881], [7.082, 1.483, 16.178], [4.801, 9.976, 12.873]]}, "structure_after_r2SCAN": {"cell_angstrom": [10.5, 10.5, 30.0], "elements": "O Si Si Si O O O Si O O O O O O O Si O O Si Si O O Si O O Si O O Si O Si O Si O Si O O O Si O O O O O Si Si O O O Si O O O O Si O O Si O O O O O Si O Si O Si Si Si O O O O O Hf O Hf O O Hf Hf Hf Hf Hf O O O Hf O O O O Hf O Hf O O O O O O O O O O O O O Hf O Hf Hf O Hf Hf O O O O Hf Hf O O O Hf O O Hf O Hf Hf Hf O O O Hf O O O O Hf O O O O O O O O O O O Sn O Tc O Sn O Tc O O O Sn O O O Sn Sn O Sn", "tags": "111010100110101011000100100011101000011111101111011010101000010100111010111121111111212121222221221212221222122122211111211122211122221122122121111111111111111111111111111", "positions_angstrom": [[-0.63, 3.752, 17.812], [5.576, 9.555, 9.842], [0.72, 7.817, 12.415], [6.634, 8.382, 7.408], [8.364, 7.992, 15.344], [3.826, 2.789, 8.723], [5.94, 10.159, 11.28], [9.465, 2.589, 8.176], [0.504, 2.255, 7.712], [8.101, 9.027, 11.792], [0.472, 8.163, 10.815], [0.215, 10.23, 7.669], [4.88, 0.403, 9.223], [9.564, 5.928, 5.988], [7.935, 1.319, 11.797], [0.152, 10.073, 6.034], [7.357, 6.785, 13.115], [7.813, 3.992, 11.05], [8.408, 1.641, 5.739], [4.251, 2.934, 7.183], [5.741, 6.997, 7.41], [1.821, 3.915, 11.465], [5.97, 5.375, 7.331], [7.142, 5.053, 6.267], [5.754, 5.682, 11.095], [5.689, 0.572, 6.001], [8.088, 7.968, 6.865], [10.138, 7.206, 8.299], [1.027, 2.879, 12.427], [3.043, 8.2, 15.638], [6.401, 4.365, 10.339], [8.391, 1.663, 7.374], [4.561, 1.897, 9.85], [6.766, 9.087, 8.85], [2.854, 0.858, 6.047], [1.548, 0.157, 5.375], [4.211, 0.313, 5.331], [1.381, 0.668, 9.866], [10.224, 7.002, 9.89], [4.496, 7.624, 12.649], [5.69, 2.897, 10.423], [1.353, 1.286, 12.312], [5.882, 7.05, 15.284], [4.683, 4.481, 6.884], [8.416, 7.479, 12.084], [2.314, 0.624, 11.188], [3.303, 6.018, 10.657], [9.318, 2.312, 9.758], [3.076, 2.492, 6.122], [8.706, 2.635, 11.244], [0.696, 5.716, 10.078], [6.43, 4.784, 8.767], [8.767, 6.795, 10.633], [9.149, 4.119, 7.779], [4.609, 6.85, 11.122], [2.651, 0.53, 7.657], [3.003, 9.742, 11.633], [9.586, 7.378, 6.765], [9.504, 0.503, 5.34], [8.792, 3.213, 5.34], [6.974, 1.133, 5.15], [3.556, 1.67, 11.085], [6.045, 9.573, 6.495], [7.396, 6.801, 14.756], [5.433, 1.809, 7.038], [8.686, 4.574, 6.285], [9.758, 7.381, 13.006], [7.762, 10.405, 12.653], [1.867, 5.495, 11.169], [1.196, 0.878, 8.291], [9.933, 3.065, 12.248], [10.424, 8.464, 5.868], [7.392, 1.099, 20.88], [1.376, 0.306, 18.134], [0.713, -0.326, 20.635], [-0.37, 3.707, 19.803], [9.141, 0.952, 22.747], [2.032, 8.715, 20.498], [3.775, 7.199, 20.669], [5.383, 1.81, 18.763], [2.142, 1.285, 20.06], [4.311, 3.287, 17.968], [9.123, 6.97, 20.093], [5.632, 6.678, 19.834], [5.641, 4.731, 24.136], [9.16, -0.097, 16.585], [3.892, 8.683, 24.5], [3.412, 10.142, 20.168], [3.892, 7.315, 23.03], [2.981, 5.06, 17.386], [2.136, 3.48, 22.55], [5.64, 6.199, 22.741], [9.144, 3.48, 22.553], [9.14, 4.729, 24.139], [2.139, 0.951, 22.745], [9.26, 0.294, 20.478], [3.888, 3.434, 24.5], [0.393, 8.68, 24.502], [5.808, 9.463, 19.499], [9.14, 6.199, 22.746], [8.929, 9.129, 19.355], [0.393, 3.433, 24.512], [0.39, 0.622, 24.562], [7.39, 0.626, 24.561], [3.86, 0.46, 14.201], [7.387, 5.878, 24.559], [5.648, 3.478, 22.553], [3.892, 0.624, 24.554], [6.145, 3.84, 16.876], [3.891, 2.065, 23.029], [5.648, 8.728, 22.547], [-0.254, 1.49, 17.132], [0.39, 7.314, 23.027], [0.39, 5.876, 24.56], [7.391, 7.316, 23.028], [8.586, 8.604, 17.381], [6.592, 3.257, 14.095], [9.051, 0.06, 13.662], [1.16, 4.946, 19.73], [0.409, 7.398, 20.89], [9.141, 9.976, 24.133], [1.877, 9.125, 17.003], [1.101, 8.954, 13.466], [8.655, 2.573, 15.921], [2.142, 6.2, 22.745], [5.643, 9.98, 24.132], [9.143, 8.729, 22.546], [3.612, 2.806, 16.047], [5.408, 0.822, 20.425], [8.787, 5.042, 20.112], [0.39, 2.067, 23.036], [7.393, 2.069, 23.034], [2.14, 9.976, 24.132], [7.396, 3.434, 24.511], [4.053, 9.84, 17.36], [0.134, 8.352, 16.452], [2.14, 4.728, 24.137], [5.644, 0.95, 22.742], [0.597, 5.567, 15.56], [3.892, 5.876, 24.562], [7.394, 8.683, 24.503], [2.714, 5.914, 19.132], [2.14, 8.728, 22.545], [4.526, 7.385, 18.144], [1.118, 0.122, 15.586], [3.876, 1.964, 20.975], [6.478, 10.135, 13.656], [3.454, 5.166, 14.437], [2.617, 2.663, 18.755], [6.92, 7.466, 18.325], [1.089, 2.657, 16.233], [4.672, 4.987, 19.344], [7.998, 5.426, 15.437], [4.064, 6.957, 14.565], [4.813, 8.115, 10.129], [6.916, 2.782, 15.675], [9.476, 1.591, 18.991], [2.139, 4.365, 15.696], [1.616, 6.456, 12.471], [5.419, 8.917, 17.883], [9.395, 6.751, 18.038], [7.283, 7.162, 20.9], [0.419, 2.146, 20.913], [10.082, 9.353, 14.746], [1.974, 7.808, 18.608], [6.685, 9.472, 16.843], [1.722, 3.109, 13.884], [2.44, 1.513, 15.017], [9.541, 5.293, 16.652], [6.2, 1.3, 15.905], [4.677, 9.894, 12.8]]}, "run_times": ["melt and quench of 2 cells with the learned potential PET-MAD, 64 runs (171 atoms): 4,347 to 7,940 s each on 4 vCPUs (AMD EPYC).", "r²SCAN relaxation, 126 runs (171 atoms): 133 to 1,594 s each on 16 vCPUs (AMD EPYC, Intel Xeon).", "HSE06 single point, 4 runs (171 atoms): 742 to 1,314 s each on 16 vCPUs (AMD EPYC)."]}